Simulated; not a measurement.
{"material": "amorphous SiO₂/largely crystalline HfO₂ with an oxide layer of 75% Ge and 25% Sr", "family": "dipole layers between amorphous silica and largely crystalline hafnia", "design": {"dopant": "Ge", "codopant": "Sr", "share": 25}, "added_cations_1e14_per_cm2": {"Ge": 5.44, "Sr": 1.81}, "method": "Learned potentials made this structure. NEP89 quenched the two films, and PET-MAD relaxed them, and then, with every mass set to 25 u, melted the middle of the stack at 5000 K, held it at 3200 K for 4.5 ps, cooled it to 1400 K in 9 ps and then to 100 K, and relaxed it. r²SCAN at 500 eV (PAW, Γ point, dipole correction) then relaxed it for up to 12 steps, towards 0.12 eV/Å. Atoms tagged 0 stayed where the potentials put them, and those tagged 2 moved as one body. The undoped stacks' and crystalline oxides' values were calculated beforehand in the DFT code, with the same PAW files. A threshold shift is the vacuum step of a blank, which is the same stack with a layer of HfO₂, less this stack's.", "check_against_measurements": "This method missed its check: for six elements, differences between mean shifts were 0.32 V off, where 0.25 was allowed and predicting no change gives 0.44. That supports a large change's direction, and not its size. The other quantities are unchecked. No measured shift was compared for Ge. Measured with Sr alone, in other stacks: the most negative of five caps of unknown dose (Kirsch et al., Applied Physics Letters, 2008), whose shifts were 0.25 to 0.6 V in size (Sivasubramani et al., VLSI Symposium 2007).", "limits": "There is no silicon channel, gate metal or fixed charge, and the layer was put at the interface by hand. The potentials have no explicit long-range electrostatics. PET-MAD's energies favour large dipoles more than r²SCAN's do, so it probably exaggerates differences between layers. The slab's free faces can set its gap. The melt's height is fixed by an assumed volume for each oxide, which the added thickness mostly repeats.", "note": "This is one small glass. Its step scatters from glass to glass by 0.6 to 1.2 V, depending on the layer, so only the mean of many is a prediction. A state's shares are as the DFT code divides it among the atoms, and another division would give other shares.", "zero_of_the_shifts": "The blank only adds HfO₂ to HfO₂, which should shift nothing, yet its vacuum step lies 0.26 ± 0.05 V from that of the stack with no layer, for an unknown cause. So the zero of these shifts is unsure by about that much, and those from the blank were mostly more negative than the measured ones.", "threshold_shift_of_all_cells_V": {"mean": -0.5, "standard_error": 0.07, "cells": 128, "mean_from_the_stack_with_no_layer": -0.235}, "r2SCAN": {"vacuum_step_hafnia_less_silica_eV": -0.901, "slab_gap_eV": 3.587, "highest_filled_state_shares": {"O": 0.95, "Si": 0.02, "Hf": 0.02, "Ge": 0.0, "Sr": 0.0}, "lowest_empty_state_shares": {"O": 0.61, "Si": 0.03, "Hf": 0.05, "Ge": 0.29, "Sr": 0.03}, "threshold_shift_V": -1.026, "largest_force_left_eV_per_angstrom": 0.074, "dopants": {"Ge": {"effective_coordination_number": 3.97, "oxygen_bond_angstrom": 1.75, "share_of_its_oxygens_on_Si": 0.22, "share_of_its_oxygens_on_Hf": 0.44}, "Sr": {"effective_coordination_number": 4.36, "oxygen_bond_angstrom": 2.498, "share_of_its_oxygens_on_Si": 0.44, "share_of_its_oxygens_on_Hf": 0.67}}, "Si_O_Si_bridges": 43, "oxygens_on_one_Si": 10, "O_O_bonds": 0}, "structure_from_the_learned_potentials": {"cell_angstrom": [10.5, 10.5, 29.0], "elements": "O O O O Si O O Si Si Si O O Si O O O O Si Si O O O O O Si Si O Si O O O O O Si Si Si O Si Si Si Si O O O O O O Si O O O O O O O O O O Si Si Si O O Si O O Si O O O Si O O O O O Hf O O Hf O O O O Hf O O O O O O O Hf O Hf O Hf O O Hf O O Hf Hf Hf Hf O Hf Hf O O Hf O O Hf O O O O O O Hf Hf O Hf O O O O O Hf Hf Hf O O Hf O Hf O O Hf O O O O O O O O O Ge O O O O O Sr Ge Ge O O Ge Ge Ge O Sr", "tags": "1011010000011000100100010110010101111111100011011001010111101110100100012111122221221221111122111222111211122112121221212111211212122222122112221111111111111111111111", "positions_angstrom": [[3.368, 7.005, 9.534], [8.428, 9.501, 7.328], [1.577, 2.459, 9.224], [2.018, 0.748, 14.097], [6.46, 1.243, 5.852], [3.17, 8.769, 13.098], [7.334, 5.438, 5.568], [0.918, 10.482, 6.366], [5.293, 10.36, 8.096], [8.407, 6.592, 6.027], [3.147, 2.494, 5.935], [9.933, 3.539, 10.596], [6.629, 8.603, 11.092], [2.041, 4.934, 5.905], [6.105, 4.55, 7.818], [6.341, 0.931, 7.444], [5.298, 0.133, 9.63], [0.314, 2.493, 8.178], [7.405, 8.448, 8.023], [1.497, 0.092, 10.006], [0.814, 1.424, 7.088], [8.409, 8.034, 5.196], [5.873, 8.886, 7.635], [4.972, 5.203, 10.058], [0.693, 5.272, 6.772], [4.98, 0.485, 11.162], [0.009, 9.291, 15.316], [3.574, 0.929, 5.98], [9.287, 2.164, 8.572], [5.026, 2.877, 9.883], [3.861, 0.274, 7.455], [10.122, 10.052, 12.678], [2.281, 0.068, 5.468], [0.704, 9.39, 9.241], [1.141, 8.802, 16.394], [0.818, 4.053, 11.247], [6.152, 9.144, 17.803], [1.791, 6.552, 9.435], [8.845, 2.443, 10.128], [2.937, 7.171, 13.38], [9.19, 10.068, 11.364], [7.872, 6.982, 7.519], [10.147, 10.115, 5.417], [5.003, 0.852, 5.182], [5.549, 9.607, 11.772], [1.058, 7.932, 9.855], [0.218, 3.897, 7.437], [6.125, 3.052, 11.133], [3.459, 1.005, 11.189], [9.927, 5.966, 6.002], [1.153, 6.205, 8.0], [5.794, 7.231, 11.178], [7.592, 0.254, 5.191], [8.724, 1.103, 11.041], [3.555, 4.084, 7.945], [7.456, 3.211, 10.244], [3.453, 6.403, 12.03], [3.743, 6.547, 14.625], [2.079, 1.534, 10.503], [6.264, 4.364, 6.186], [4.392, 6.53, 10.733], [9.724, 9.584, 9.9], [1.504, 5.226, 10.349], [4.898, 4.13, 8.859], [6.245, 4.115, 12.383], [6.743, 2.852, 5.737], [3.355, 4.049, 6.32], [1.66, 2.685, 11.613], [0.94, 9.397, 7.57], [4.732, 4.597, 5.631], [8.635, 9.6, 5.719], [7.286, 8.591, 9.616], [4.568, 9.514, 22.003], [10.381, 1.385, 16.299], [8.034, 8.95, 11.902], [8.114, 4.289, 20.082], [2.328, 5.838, 15.815], [7.337, 0.768, 23.763], [2.039, 9.512, 21.797], [0.797, 2.514, 23.385], [7.337, 7.77, 23.774], [8.596, 4.752, 14.147], [7.337, 4.263, 23.769], [4.894, 4.268, 23.811], [4.461, 0.948, 18.516], [4.894, 7.762, 23.814], [4.573, 2.516, 21.998], [7.664, 7.703, 15.619], [8.538, 0.642, 20.137], [8.566, 9.601, 17.825], [3.17, 4.287, 20.148], [5.387, 5.68, 19.054], [6.042, 2.515, 23.392], [9.816, 9.514, 22.006], [4.124, 4.288, 18.255], [2.939, 6.198, 18.098], [7.298, 2.367, 19.652], [4.895, 0.767, 23.814], [7.288, 6.023, 21.814], [6.041, 9.514, 23.395], [0.745, 7.824, 19.691], [3.214, 7.726, 20.186], [9.834, 0.684, 18.033], [0.792, 6.015, 23.388], [1.796, 2.639, 19.756], [1.91, 9.489, 19.626], [0.688, 0.957, 19.498], [3.454, 7.764, 22.283], [6.037, 6.015, 23.395], [8.556, 2.277, 18.117], [6.805, 2.405, 14.576], [8.701, 7.766, 22.296], [3.028, 2.444, 18.229], [7.287, 9.516, 21.81], [7.218, 6.126, 19.705], [4.571, 6.016, 21.995], [10.149, 4.268, 23.816], [5.968, 7.91, 19.958], [2.09, 7.768, 23.761], [3.577, 9.539, 18.417], [9.817, 6.018, 22.002], [1.725, 6.16, 19.724], [7.32, 9.434, 19.666], [3.165, 0.822, 20.211], [3.457, 4.266, 22.28], [6.05, 0.604, 19.691], [5.592, 2.922, 18.734], [2.044, 2.517, 21.797], [8.448, 7.732, 20.141], [2.09, 4.262, 23.754], [4.575, 7.699, 18.54], [3.459, 0.765, 22.28], [8.705, 4.267, 22.295], [10.15, 0.766, 23.814], [9.82, 2.518, 22.002], [0.796, 9.512, 23.387], [9.951, 2.394, 13.679], [8.707, 0.766, 22.292], [2.09, 0.762, 23.751], [6.216, 5.089, 15.159], [0.118, 0.68, 14.418], [2.041, 6.021, 21.801], [10.148, 7.763, 23.818], [7.292, 2.52, 21.808], [5.179, 7.0, 16.757], [7.352, 10.427, 15.331], [0.747, 4.343, 19.231], [3.5, 4.374, 16.404], [7.726, 5.874, 17.645], [4.764, 0.224, 14.136], [10.247, 4.043, 14.024], [0.427, 4.815, 12.617], [1.012, 7.217, 16.623], [0.911, 9.67, 17.756], [5.142, 1.139, 16.669], [1.434, 6.881, 13.884], [9.702, 7.648, 13.761], [3.184, 9.99, 14.349], [6.671, 6.331, 16.291], [2.654, 9.174, 15.821], [0.623, 4.589, 15.432], [7.378, 9.193, 16.558], [5.939, 1.013, 15.169], [6.957, 4.035, 13.999], [5.929, 1.612, 11.829], [9.607, 4.311, 17.444]]}, "structure_after_r2SCAN": {"cell_angstrom": [10.5, 10.5, 29.0], "elements": "O O O O Si O O Si Si Si O O Si O O O O Si Si O O O O O Si Si O Si O O O O O Si Si Si O Si Si Si Si O O O O O O Si O O O O O O O O O O Si Si Si O O Si O O Si O O O Si O O O O O Hf O O Hf O O O O Hf O O O O O O O Hf O Hf O Hf O O Hf O O Hf Hf Hf Hf O Hf Hf O O Hf O O Hf O O O O O O Hf Hf O Hf O O O O O Hf Hf Hf O O Hf O Hf O O Hf O O O O O O O O O Ge O O O O O Sr Ge Ge O O Ge Ge Ge O Sr", "tags": "1011010000011000100100010110010101111111100011011001010111101110100100012111122221221221111122111222111211122112121221212111211212122222122112221111111111111111111111", "positions_angstrom": [[3.39, 6.966, 9.498], [8.428, 9.501, 7.328], [1.585, 2.452, 9.213], [1.877, 0.794, 14.072], [6.46, 1.243, 5.852], [3.08, 8.801, 13.083], [7.334, 5.438, 5.568], [0.918, 10.482, 6.366], [5.293, 10.36, 8.096], [8.407, 6.592, 6.027], [3.147, 2.494, 5.935], [9.949, 3.504, 10.588], [6.606, 8.574, 11.084], [2.041, 4.934, 5.905], [6.105, 4.55, 7.818], [6.341, 0.931, 7.444], [5.305, 0.085, 9.635], [0.314, 2.493, 8.178], [7.405, 8.448, 8.023], [1.454, 0.098, 10.012], [0.814, 1.424, 7.088], [8.409, 8.034, 5.196], [5.873, 8.886, 7.635], [4.927, 5.148, 10.101], [0.693, 5.272, 6.772], [4.967, 0.439, 11.166], [-0.115, 9.302, 15.287], [3.574, 0.929, 5.98], [9.287, 2.164, 8.572], [5.053, 2.833, 9.821], [3.861, 0.274, 7.455], [10.058, 10.06, 12.685], [2.281, 0.068, 5.468], [0.701, 9.377, 9.244], [1.038, 8.804, 16.337], [0.825, 4.039, 11.238], [5.944, 9.102, 17.764], [1.806, 6.539, 9.429], [8.841, 2.431, 10.125], [2.816, 7.202, 13.348], [9.16, 10.047, 11.356], [7.872, 6.982, 7.519], [10.147, 10.115, 5.417], [5.003, 0.852, 5.182], [5.506, 9.551, 11.777], [1.104, 7.932, 9.851], [0.218, 3.897, 7.437], [6.104, 3.012, 11.102], [3.452, 0.974, 11.163], [9.927, 5.966, 6.002], [1.153, 6.205, 8.0], [5.795, 7.188, 11.155], [7.592, 0.254, 5.191], [8.695, 1.07, 10.994], [3.555, 4.084, 7.945], [7.471, 3.228, 10.282], [3.409, 6.451, 12.015], [3.588, 6.551, 14.605], [2.075, 1.525, 10.495], [6.264, 4.364, 6.186], [4.374, 6.51, 10.738], [9.72, 9.522, 9.915], [1.504, 5.218, 10.345], [4.898, 4.13, 8.859], [6.124, 4.074, 12.354], [6.743, 2.852, 5.737], [3.355, 4.049, 6.32], [1.679, 2.68, 11.605], [0.94, 9.397, 7.57], [4.732, 4.597, 5.631], [8.635, 9.6, 5.719], [7.284, 8.566, 9.615], [4.359, 9.403, 21.967], [10.223, 1.392, 16.313], [8.0, 8.934, 11.896], [7.916, 4.178, 20.049], [2.212, 5.778, 15.784], [7.128, 0.656, 23.726], [1.83, 9.401, 21.761], [0.588, 2.403, 23.349], [7.128, 7.659, 23.738], [8.481, 4.759, 14.037], [7.128, 4.152, 23.733], [4.684, 4.157, 23.775], [4.283, 0.833, 18.474], [4.684, 7.651, 23.778], [4.363, 2.405, 21.962], [7.504, 7.669, 15.604], [8.349, 0.531, 20.095], [8.388, 9.517, 17.783], [2.982, 4.185, 20.104], [5.203, 5.574, 19.011], [5.833, 2.404, 23.355], [9.606, 9.402, 21.97], [3.947, 4.175, 18.204], [2.757, 6.08, 18.031], [7.095, 2.262, 19.622], [4.686, 0.656, 23.778], [7.079, 5.912, 21.778], [5.831, 9.403, 23.359], [0.573, 7.703, 19.628], [3.023, 7.601, 20.145], [9.648, 0.601, 18.017], [0.583, 5.904, 23.351], [1.626, 2.532, 19.716], [1.719, 9.378, 19.591], [0.486, 0.877, 19.483], [3.245, 7.653, 22.246], [5.827, 5.904, 23.359], [8.337, 2.165, 18.08], [6.727, 2.406, 14.605], [8.492, 7.655, 22.26], [2.852, 2.338, 18.181], [7.078, 9.405, 21.774], [7.03, 6.015, 19.668], [4.362, 5.905, 21.959], [9.94, 4.157, 23.78], [5.785, 7.801, 19.904], [1.881, 7.656, 23.725], [3.381, 9.428, 18.392], [9.608, 5.907, 21.966], [1.551, 6.042, 19.681], [7.134, 9.333, 19.628], [2.977, 0.725, 20.166], [3.248, 4.154, 22.243], [5.856, 0.502, 19.667], [5.4, 2.814, 18.711], [1.834, 2.406, 21.761], [8.251, 7.631, 20.101], [1.881, 4.15, 23.718], [4.392, 7.596, 18.505], [3.25, 0.654, 22.244], [8.496, 4.156, 22.258], [9.941, 0.655, 23.778], [9.61, 2.407, 21.966], [0.586, 9.401, 23.35], [9.797, 2.386, 13.64], [8.498, 0.655, 22.255], [1.881, 0.651, 23.714], [6.091, 5.093, 15.068], [-0.011, 0.696, 14.428], [1.832, 5.91, 21.765], [9.939, 7.652, 23.782], [7.083, 2.409, 21.772], [5.03, 6.909, 16.734], [7.176, 10.391, 15.305], [0.568, 4.23, 19.173], [3.361, 4.283, 16.334], [7.567, 5.769, 17.6], [4.623, 0.318, 14.049], [10.124, 4.031, 13.968], [0.408, 4.774, 12.609], [0.944, 7.22, 16.534], [0.748, 9.612, 17.727], [4.971, 1.092, 16.626], [1.296, 6.922, 13.771], [9.557, 7.632, 13.76], [3.061, 10.047, 14.304], [6.535, 6.279, 16.258], [2.539, 9.244, 15.783], [0.459, 4.576, 15.396], [7.18, 9.153, 16.528], [5.801, 1.02, 15.14], [6.853, 4.016, 13.955], [5.939, 1.565, 11.792], [9.434, 4.156, 17.378]]}, "run_times": ["melt and quench of 2 cells with the learned potential PET-MAD, 64 runs (166 atoms): 2,012 to 7,295 s each on 4 vCPUs (AMD EPYC, Intel Xeon).", "r²SCAN relaxation, 128 runs (166 atoms): 103 to 1,021 s each on 16 vCPUs (AMD EPYC, Intel Xeon).", "HSE06 single point, 4 runs (166 atoms): 735 to 802 s each on 16 vCPUs (AMD EPYC, Intel Xeon)."]}